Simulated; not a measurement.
{"formula": "AgZnGa", "space_group": "I4mm", "property": "relaxed structure and formation energy", "method": {"name": "r²SCAN", "program": "dft", "known_error": "On alloys and other crystals with few anions or none in our tests, it missed measured formation enthalpies by 0.05 eV per atom and volumes by 1.5% on average. Its competing phases and elements may have used any of our builds. Put on one zero, their energies agreed within 0.13 meV per atom in nine of ten, but about one magnetic run in fifty ended in another state."}, "notes": ["A learned potential took the relaxation's first steps, and DFT finished it. No distortion of lower symmetry was looked for, except any that an order of spins or orbitals brings, so the crystal may be unstable against one.", "The hull is built from a list of measured and predicted phases of these elements, in the same method. Most of those were relaxed by a learned potential and then loosely by DFT, which in a few left the potential's cell as it was.", "In our tests the cohesive energies of 22 transition metals missed by 0.4 eV per atom on average, and a compound carries its elements' errors in proportion.", "The states at the Fermi level are averaged over about 0.1 eV.", "The formation energy is relative to fcc Ag, hcp Zn and α-Ga."], "values": {"formation_energy_eV_per_atom": 0.041, "energy_above_hull_meV_per_atom": 75, "cohesive_energy_eV_per_atom": 2.35, "band_gap_eV": 0.0, "states_at_fermi_level_per_eV_per_atom": 0.22, "unenhanced_sommerfeld_coefficient_mJ_per_K2_per_mol_of_atoms": 0.53, "density_g_per_cm3": 8.23, "volume_Å3_per_atom": 16.33, "magnetic_order": "none", "dimensions_of_bonding": 3, "is_polar": true, "nearest_neighbours_Å": {"Zn–Ga": 2.68, "Ag–Ga": 2.69}, "neighbours": {"Ag": "5 Ga (1 at 2.69 and 4 at 2.81 Å) and 5 Zn (1 at 2.71 and 4 at 2.80 Å)", "Zn": "5 Ga (1 at 2.68 and 4 at 2.81 Å) and 5 Ag (1 at 2.71 and 4 at 2.80 Å)", "Ga": "5 Zn (1 at 2.68 and 4 at 2.81 Å) and 5 Ag (1 at 2.69 and 4 at 2.81 Å)"}, "shortest_distances_of_other_pairs_Å": {"Ag–Ag": 3.48, "Zn–Zn": 3.48, "Ga–Ga": 3.48}, "lowest_mixture_of_other_formulas": [{"formula": "Ag6Zn7", "space_group": "R-3m", "share_of_atoms": 0.591, "formation_energy_eV_per_atom": -0.052, "structure_is_from": "Alexandria"}, {"formula": "Ga", "share_of_atoms": 0.318}, {"formula": "Ag4ZnGa", "space_group": "Pnma", "share_of_atoms": 0.091, "formation_energy_eV_per_atom": -0.036, "structure_is_from": "Alexandria"}], "energy_above_that_mixture_meV_per_atom": 75}, "structure": {"cell": {"a": 3.483, "c": 8.077}, "sites": [["Ag", "2a", 0, 0, 0], ["Zn", "2a", 0, 0, 0.3353], ["Ga", "2a", 0, 0, 0.6674]], "relaxed_in": "r²SCAN", "before_relaxation": {"source": "a calculated one from the Alexandria database", "space_group": "I4mm", "cell": {"a": 3.531, "c": 8.197}, "sites": [["Ag", "2a", 0, 0, 0], ["Zn", "2a", 0, 0, 0.3344], ["Ga", "2a", 0, 0, 0.6669]]}}, "notes_on_the_results": {"notes": ["Another structure of this formula, one from Alexandria in space group P3m1, lies 5 meV per atom below the crystal, which counts as a tie, and has nearly the same volume.", "No lower state came from starting with parallel spins."]}, "run_times": {"relaxation_and_ground_state": ["The learned potential PET-MAD, first guess at the structure, which DFT may not use (3 atoms): 15 s on 4 vCPUs (AMD EPYC).", "r²SCAN single point, 4 runs (3 atoms): from 4 s (600 k-points, light settings) to 10 s (200 k-points, spin-polarised) on 4 vCPUs (Intel Xeon), summing to 29 s.", "r²SCAN relaxation (3 atoms, 864 k-points, 5 steps): 25 s on 4 vCPUs (Intel Xeon).", "r²SCAN relaxation (3 atoms, 4,500 k-points, 7 steps): 15 s on 16 vCPUs (Intel Xeon).", "r²SCAN single point with band energies (3 atoms, 864 k-points, bands at 351 k-points): 23 s on 4 vCPUs (Intel Xeon).", "Together these used 10 vCPU-minutes."]}}